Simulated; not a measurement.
{"material": "amorphous BLaO₃ on 4H-SiC", "family": "amorphous insulators on GaN and silicon carbide", "design": {"channel": "4H-SiC", "host": "La", "guest": "B", "share": 0.5, "nitrogen": 0}, "what": "one cell of amorphous BLaO₃", "formula": "La21B21O63", "method": "Quenched from the melt with the learned potential PET-MAD, which also gave the vibrations, and relaxed with its cell in r²SCAN (our DFT code). The gap with vibrations is from one snapshot, so its difference from the gap at rest is noisy. A gap is at Γ. It passes over one filled level for every 20 anions, and up to as many empty ones that are spread over fewer than ten atoms. The optical permittivity is from r²SCAN in VASP.", "check_against_measurements": {"summary": "Barriers for holes were compared with 18 photoemission values from three groups, mostly of simple oxides on GaN. A change of insulator within one group's values was 0.63 eV off, against 1.03 eV for predicting no change, but among the metal oxides alone it was hardly better than predicting no change. Barriers for electrons failed the same check (1.6 eV off, no better than no change), and oxynitrides, the interface's own dipole and the other properties are unchecked.", "properties": {"barrier for holes": {"bar": "missed, with an error in a change of 0.63 eV, where 0.5 was allowed and predicting no change gives 1.03", "least_change_taken_as_resolved": "0.65 eV"}}, "failed": {"barrier for electrons": "an error in a change of 1.63 eV, against a bar of 0.50 and 1.60 for predicting no change"}}, "known_limit": "Against 12 measured cases on GaN and SiC, ten of this method's conduction edges were within about 0.8 eV, as often high as low. MgO's was about 3 eV too low, and that of an oxide of Al and Ti 1.5 eV too high. So a change in the barrier for electrons between insulators was no better than predicting none.", "caveats": ["By our own rule, a cell is partly crystallised if its cations' strongest Bragg peak is over half a perfect crystal's. Glassy ones have 0.15 to 0.4 of it, and some lie between.", "The hybrid's gaps of these glasses can miss those of real films by about 2 eV either way. Silica's is 9.9 eV against a measured 8.9 (Afanas'ev and Stesmans, 2000), and MgO's barriers on GaN are 2.3 eV for holes and 0.1 for electrons, against a measured 1.2 and 2.8 (Supardan and colleagues, 2019)."], "quench_ps": 13.8, "partly_crystallised": false, "density_g_cm3": 4.396, "optical_permittivity_zz": 3.105, "gap_ev": {"r2scan": 4.8, "hse06": 5.596, "dielectric_dependent_pbe0": 7.011, "dielectric_dependent_pbe0_with_vibrations": 6.644}, "cations": {"B": {"anions_around": 3.0, "median_bond_angstrom": 1.374}, "La": {"anions_around": 7.095, "median_bond_angstrom": 2.499}}, "largest_force_left_ev_angstrom": 0.033, "structure_from_learned_potential": {"lattice_angstrom": [[11.6, 0.0, 0.0], [0.0, 11.6, 0.0], [0.0, 0.0, 11.6]], "sites_fractional": [["B", 0.6562, 0.1411, 0.2125], ["O", 0.3627, 0.3345, 0.1165], ["O", 0.1152, 0.6783, 0.0245], ["B", 0.5296, 0.9512, 0.2045], ["La", 0.6464, 0.8263, 0.8418], ["O", 0.6529, 0.4804, 0.3211], ["O", 0.7734, 0.1517, 0.2388], ["La", 0.7019, 0.7767, 0.5072], ["O", 0.9127, 0.3158, 0.5589], ["O", 0.2401, 0.59, 0.5972], ["O", 0.7594, 0.6919, 0.7237], ["O", 0.4935, 0.3823, 0.5455], ["O", 0.4126, 0.5595, 0.223], ["O", 0.4088, 0.2077, 0.6143], ["La", 0.0736, 0.9716, 0.5211], ["B", 0.8573, 0.7206, 0.2647], ["La", 0.9989, 0.8562, 0.8469], ["O", 0.8645, 0.2969, 0.1289], ["B", 0.3177, 0.6132, 0.2582], ["La", 0.4816, 0.3625, 0.2926], ["O", 0.8256, 0.8576, 0.9454], ["B", 0.5673, 0.9426, 0.6079], ["B", 0.1996, 0.4401, 0.3596], ["La", 0.9393, 0.6014, 0.0545], ["O", 0.5949, 0.2325, 0.182], ["O", 0.3552, 0.477, 0.9743], ["O", 0.533, 0.4408, 0.0801], ["La", 0.688, 0.3317, 0.0085], ["O", 0.3095, 0.9144, 0.8265], ["O", 0.5619, 0.9226, 0.4896], ["O", 0.1515, 0.1152, 0.1332], ["O", 0.6694, 0.9229, 0.6615], ["B", 0.9636, 0.7457, 0.5627], ["B", 0.9924, 0.8875, 0.2761], ["O", 0.0315, 0.0081, 0.7209], ["La", 0.167, 0.6891, 0.4353], ["O", 0.0383, 0.9723, 0.0296], ["O", 0.2785, 0.3543, 0.376], ["O", 0.9071, 0.2776, 0.3278], ["La", 0.1076, 0.2127, 0.3199], ["B", 0.3031, 0.9124, 0.9431], ["O", 0.9598, 0.9979, 0.2743], ["B", 0.6362, 0.5602, 0.4071], ["B", 0.0759, 0.0834, 0.0467], ["La", 0.0422, 0.1875, 0.7774], ["La", 0.2486, 0.9294, 0.193], ["O", 0.2232, 0.5425, 0.2988], ["B", 0.63, 0.1088, 0.928], ["O", 0.2207, 0.4539, 0.8284], ["O", 0.2653, 0.8116, 0.0016], ["La", 0.2944, 0.3871, 0.628], ["La", 0.3392, 0.7663, 0.6869], ["B", 0.3337, 0.4774, 0.8561], ["B", 0.4214, 0.4193, 0.0581], ["O", 0.0393, 0.7684, 0.6516], ["O", 0.5977, 0.6662, 0.9582], ["O", 0.0742, 0.1875, 0.5323], ["O", 0.8695, 0.5201, 0.7025], ["O", 0.2974, 0.727, 0.2718], ["O", 0.5647, 0.6518, 0.3967], ["O", 0.8962, 0.6103, 0.2624], ["O", 0.9666, 0.407, 0.9895], ["O", 0.5787, 0.0062, 0.9048], ["O", 0.5464, 0.8521, 0.1478], ["O", 0.4137, 0.4841, 0.7723], ["O", 0.9032, 0.8339, 0.514], ["O", 0.528, 0.7098, 0.6858], ["O", 0.0365, 0.1707, 0.9758], ["La", 0.6034, 0.5303, 0.6874], ["O", 0.2498, 0.8616, 0.5318], ["O", 0.2321, 0.2109, 0.823], ["La", 0.0704, 0.5606, 0.7225], ["La", 0.1993, 0.3114, 0.0022], ["O", 0.5705, 0.2089, 0.8951], ["O", 0.7529, 0.7582, 0.2971], ["La", 0.5871, 0.6598, 0.1819], ["O", 0.0924, 0.4313, 0.4042], ["O", 0.7334, 0.1216, 0.985], ["O", 0.0859, 0.8483, 0.3348], ["O", 0.7389, 0.556, 0.0548], ["O", 0.9303, 0.8043, 0.207], ["O", 0.5063, 0.2082, 0.4339], ["O", 0.0913, 0.3544, 0.6493], ["B", 0.1926, 0.7265, 0.9533], ["B", 0.9694, 0.3476, 0.0907], ["O", 0.6276, 0.0258, 0.209], ["O", 0.7073, 0.5569, 0.5047], ["La", 0.3914, 0.0322, 0.4625], ["O", 0.2135, 0.0526, 0.3718], ["B", 0.8449, 0.6185, 0.7589], ["O", 0.4646, 0.9692, 0.6617], ["B", 0.6674, 0.5725, 0.9588], ["B", 0.4788, 0.2646, 0.5336], ["La", 0.8812, 0.4645, 0.4324], ["B", 0.0241, 0.2909, 0.5695], ["O", 0.3282, 0.0044, 0.0084], ["O", 0.4318, 0.9837, 0.2618], ["O", 0.187, 0.7119, 0.8367], ["O", 0.9736, 0.6373, 0.5139], ["B", 0.8483, 0.2442, 0.2374], ["O", 0.9224, 0.6519, 0.8485], ["O", 0.0652, 0.346, 0.1567], ["La", 0.8231, 0.9712, 0.1052], ["La", 0.407, 0.1005, 0.8141], ["O", 0.672, 0.4891, 0.8744]]}, "structure_after_r2scan": {"lattice_angstrom": [[11.484, -0.312, -0.224], [-0.312, 11.704, 0.334], [-0.224, 0.334, 11.69]], "sites_fractional": [["B", 0.6464, 0.1374, 0.2077], ["O", 0.3653, 0.3423, 0.1222], ["O", 0.1233, 0.7097, 0.0189], ["B", 0.5043, 0.9595, 0.1989], ["La", 0.654, 0.8403, 0.8382], ["O", 0.6395, 0.4903, 0.3319], ["O", 0.7683, 0.146, 0.224], ["La", 0.6898, 0.7801, 0.509], ["O", 0.8844, 0.3589, 0.5602], ["O", 0.2208, 0.5841, 0.5816], ["O", 0.7647, 0.7021, 0.7449], ["O", 0.4847, 0.3878, 0.541], ["O", 0.3972, 0.5555, 0.2342], ["O", 0.3969, 0.2222, 0.6329], ["La", 0.0752, 0.9536, 0.5465], ["B", 0.8694, 0.7463, 0.267], ["La", 0.0113, 0.8405, 0.8623], ["O", 0.8707, 0.2954, 0.1217], ["B", 0.3023, 0.6078, 0.2573], ["La", 0.4712, 0.3632, 0.3041], ["O", 0.8408, 0.9071, 0.9228], ["B", 0.5621, 0.9484, 0.5929], ["B", 0.1771, 0.4435, 0.3566], ["La", 0.9663, 0.5852, 0.0751], ["O", 0.5894, 0.2343, 0.1944], ["O", 0.3626, 0.4724, 0.9633], ["O", 0.5319, 0.4652, 0.0954], ["La", 0.6719, 0.3438, 0.02], ["O", 0.4401, 0.8181, 0.836], ["O", 0.5516, 0.9214, 0.4783], ["O", 0.2099, 0.0978, 0.084], ["O", 0.6653, 0.927, 0.6494], ["B", 0.955, 0.7306, 0.5684], ["B", 0.007, 0.9273, 0.2679], ["O", 0.0784, 0.9904, 0.7365], ["La", 0.1388, 0.6941, 0.4103], ["O", 0.0691, 0.9479, 0.0392], ["O", 0.2597, 0.3675, 0.3885], ["O", 0.8721, 0.2941, 0.325], ["La", 0.0745, 0.2143, 0.3619], ["B", 0.3696, 0.838, 0.9203], ["O", 0.9928, 0.0418, 0.2612], ["B", 0.6248, 0.5683, 0.4139], ["B", 0.1064, 0.0621, 0.0366], ["La", 0.0514, 0.1682, 0.7765], ["La", 0.2621, 0.8902, 0.1385], ["O", 0.1967, 0.5419, 0.2833], ["B", 0.6311, 0.1327, 0.9128], ["O", 0.2175, 0.4474, 0.8207], ["O", 0.3235, 0.744, 0.9924], ["La", 0.2816, 0.3948, 0.6199], ["La", 0.3525, 0.7292, 0.6673], ["B", 0.3311, 0.4807, 0.8468], ["B", 0.4229, 0.4305, 0.062], ["O", 0.0139, 0.7574, 0.6684], ["O", 0.6521, 0.6905, 0.9932], ["O", 0.9988, 0.1895, 0.5612], ["O", 0.8449, 0.5206, 0.7415], ["O", 0.2884, 0.7212, 0.2666], ["O", 0.5548, 0.6571, 0.3959], ["O", 0.9473, 0.6591, 0.268], ["O", 0.011, 0.4053, 0.009], ["O", 0.5927, 0.0266, 0.8834], ["O", 0.4961, 0.8567, 0.151], ["O", 0.4055, 0.5084, 0.7607], ["O", 0.9089, 0.8155, 0.4982], ["O", 0.5426, 0.6947, 0.6454], ["O", 0.0289, 0.1394, 0.9832], ["La", 0.6157, 0.5237, 0.6947], ["O", 0.2387, 0.8438, 0.5284], ["O", 0.2372, 0.201, 0.8314], ["La", 0.053, 0.55, 0.7222], ["La", 0.2076, 0.2956, 0.0034], ["O", 0.5564, 0.223, 0.8913], ["O", 0.7568, 0.7277, 0.2928], ["La", 0.5723, 0.6708, 0.1867], ["O", 0.068, 0.4311, 0.3964], ["O", 0.7368, 0.1574, 0.9677], ["O", 0.1053, 0.8765, 0.3079], ["O", 0.7676, 0.5384, 0.0683], ["O", 0.9075, 0.8593, 0.2281], ["O", 0.4791, 0.2094, 0.449], ["O", 0.0695, 0.3501, 0.6587], ["B", 0.2139, 0.7079, 0.9459], ["B", 0.9882, 0.3299, 0.0998], ["O", 0.6099, 0.0253, 0.1933], ["O", 0.7013, 0.5654, 0.5096], ["La", 0.3745, 0.0218, 0.4468], ["O", 0.1923, 0.0891, 0.4551], ["B", 0.8385, 0.6223, 0.7903], ["O", 0.4629, 0.9833, 0.641], ["B", 0.6914, 0.5845, 0.9828], ["B", 0.461, 0.2701, 0.5432], ["La", 0.8577, 0.4806, 0.4103], ["B", 0.9801, 0.3019, 0.586], ["O", 0.3276, 0.9406, 0.9404], ["O", 0.4094, 0.999, 0.2493], ["O", 0.1962, 0.6953, 0.8318], ["O", 0.9667, 0.6224, 0.5302], ["B", 0.8362, 0.247, 0.2305], ["O", 0.921, 0.6462, 0.88], ["O", 0.076, 0.294, 0.1694], ["La", 0.8573, 0.021, 0.0718], ["La", 0.4064, 0.0914, 0.8012], ["O", 0.6576, 0.5134, 0.8963]]}, "run_times": ["r²SCAN and HSE06 on the channel's crystal in our DFT code (8 atoms): 8 s on 16 vCPUs (Intel Xeon).", "melt, quench and vibrations of the glass with PET-MAD, 6 runs (105 atoms): 2,543 to 3,599 s each on 4 vCPUs (AMD EPYC).", "r²SCAN relaxation of the glass in our DFT code, 6 runs (105 atoms): 509 to 1,582 s each on 16 vCPUs (AMD EPYC, Intel Xeon).", "levels of the glass in our DFT code, once with HSE06 and twice with dielectric-dependent PBE0, 6 runs (105 atoms): 310 to 677 s each on 16 vCPUs (AMD EPYC, Intel Xeon).", "melt and quench of the insulator on the channel with PET-MAD, 10 runs (280 atoms): 1,068 to 3,169 s each on 16 vCPUs (AMD EPYC, Intel Xeon).", "r²SCAN relaxation of the stack in our DFT code, 10 runs (376 atoms): 265 to 676 s each on 16 vCPUs (Intel Xeon)."]}